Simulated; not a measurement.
{"formula": "AgScZrSe4", "space_group": "Imma", "property": "electronic permittivity and Born charges", "method": {"name": "HSE06 perturbation theory, with the ions held, on the structure from r²SCAN+rVV10", "program": "dft", "known_error": "In our tests of HSE06 on 19 crystals without moments, the electronic permittivity was typically 2% from the measured one, and at worst 35% too low."}, "notes": ["The indices and the reflectance, at normal incidence, hold well below the gap and above the vibrations, and the polarisability is by Clausius and Mossotti's relation. A single permittivity is a mean over directions, and the single index and the reflectance follow from the mean electronic permittivity. The principal indices are listed lowest first, and the birefringence is their spread.", "Tensors have x along a and y in the plane of a and b, and a Born tensor is that of the atom at its site's listed position, with a row for each direction of the field. An element's sites are numbered in the structure's order.", "The structure's stability wasn't tested in HSE06.", "The remaining notes are on the crystal's structure and ground state.", "r²SCAN+rVV10 puts Cu's and Ag's filled d levels too high, so such a compound's gap is typically 0.6 to 1.1 eV too narrow, and can close."], "caution": "Some of these results are doubtful; see the notes after them.", "values": {"electronic_permittivity": 8.44, "refractive_index": 2.9, "principal_refractive_indices": [2.841, 2.907, 2.965], "birefringence": 0.124, "reflectance_below_the_gap": 0.238, "electronic_polarisability_Å3_per_formula_unit": 29.7, "electronic_permittivity_tensor": [[8.79, 0, 0], [0, 8.07, 0], [0, 0, 8.45]], "born_charges_e": [{"site": "Ag", "mean": 1.22, "tensor": [[1.17, 0, 0], [0, 1.26, 0], [0, 0, 1.24]]}, {"site": "Sc", "mean": 3.53, "tensor": [[2.79, 0, 0], [0, 4.34, 1.63], [0, 2.0, 3.44]]}, {"site": "Zr", "mean": 5.61, "tensor": [[7.27, 0, 1.53], [0, 3.89, 0], [1.18, 0, 5.69]]}, {"site": "Se1", "mean": -2.68, "tensor": [[-3.47, 0, 0], [0, -2.43, -0.4], [0, -0.21, -2.13]]}, {"site": "Se2", "mean": -2.51, "tensor": [[-2.15, 0, -0.33], [0, -2.32, 0], [-0.52, 0, -3.05]]}]}, "structure": {"cell": {"a": 7.889, "b": 7.914, "c": 11.181}, "sites": [["Ag", "4e", 0, 0.25, 0.6204], ["Sc", "4a", 0, 0, 0], ["Zr", "4c", 0.25, 0.25, 0.25], ["Se", "8h", 0, 0.0162, 0.2434], ["Se", "8i", 0.2318, 0.25, 0.0106]], "relaxed_in": "r²SCAN+rVV10", "starting_structure": "a calculated one from the Alexandria database"}, "ground_state": {"method": "r²SCAN+rVV10", "program": "dft", "energy_above_hull_meV_per_atom": 6, "magnetic_order": "none"}, "notes_on_the_results": {"notes": ["The DFT code puts the error of ε∞ from its k-points at 0.18, or 2.1% of its mean, which is within the 5% that we allow.", "Where the gap without exact exchange is narrow or closed, as it is here, HSE06's electronic permittivity can be far off."]}, "run_times": {"this_property": ["HSE06 single point (14 atoms, 3×3×3 k-mesh): 24 s on 16 vCPUs (AMD EPYC).", "HSE06 DFPT permittivity and Born charges with their ground state (14 atoms, 3×3×3 k-mesh, 6×6×6 k-mesh for the field's response in a reduced basis, 2×2×2 k-mesh for the exact exchange in that response): 26 min on 32 vCPUs (AMD EPYC).", "Together these used 14 vCPU-hours."]}}